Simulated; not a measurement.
{"material": "amorphous SiO₂/largely crystalline HfO₂ with an oxide layer of 75% Lu and 25% Pm", "family": "dipole layers between amorphous silica and largely crystalline hafnia", "design": {"dopant": "Pm", "codopant": "Lu", "share": 75}, "added_cations_1e14_per_cm2": {"Lu": 5.44, "Pm": 1.81}, "method": "Learned potentials made this structure. NEP89 quenched the two films, and PET-MAD relaxed them, and then, with every mass set to 25 u, melted the middle of the stack at 5000 K, held it at 3200 K for 4.5 ps, cooled it to 1400 K in 9 ps and then to 100 K, and relaxed it. r²SCAN in our DFT code at 500 eV (PAW, Γ point, dipole correction) then relaxed it for up to 12 steps, towards 0.12 eV/Å. Atoms tagged 0 stayed where the potentials put them, and those tagged 2 moved as one body. The undoped stacks' and crystalline oxides' values were calculated beforehand in our DFT code, with the same PAW files. A threshold shift is the vacuum step of a blank, which is the same stack with a layer of HfO₂, less this stack's. The learned potential is poor for open 4f shells, so it melted La in place of Pm, and only the DFT relaxation tells the two apart. There Pm is trivalent, with its 4f electrons held in the core, so their levels are left out of the gap.", "check_against_measurements": "This method missed its check: for six elements, differences between mean shifts were 0.32 V off, where 0.25 was allowed and predicting no change gives 0.44. That supports a large change's direction, and not its size. The other quantities are unchecked. No measured shift was compared for Lu. No measured shift was compared for Pm.", "limits": "There is no silicon channel, gate metal or fixed charge, and the layer was put at the interface by hand. The potentials have no explicit long-range electrostatics. PET-MAD's energies favour large dipoles more than r²SCAN's do, so it probably exaggerates differences between layers. The slab's free faces can set its gap. The melt's height is fixed by an assumed volume for each oxide, which the added thickness mostly repeats.", "note": "This is one small glass. Its step scatters from glass to glass by 0.6 to 1.2 V, depending on the layer, so only the mean of many is a prediction. A state's shares are as our DFT code divides it among the atoms, and another division would give other shares.", "caution": "Some of these results are doubtful; see the notes after them.", "zero_of_the_shifts": "The blank only adds HfO₂ to HfO₂, which should shift nothing, yet its vacuum step lies 0.26 ± 0.05 V from that of the stack with no layer, for an unknown cause. So the zero of these shifts is unsure by about that much, and those from the blank were mostly more negative than the measured ones.", "threshold_shift_of_all_cells_V": {"mean": -0.288, "standard_error": 0.068, "cells": 128, "mean_from_the_stack_with_no_layer": -0.024}, "r2SCAN": {"vacuum_step_hafnia_less_silica_eV": -0.539, "slab_gap_eV": 4.33, "highest_filled_state_shares": {"O": 0.9, "Si": 0.0, "Hf": 0.05, "Lu": 0.06, "Pm": 0.0}, "lowest_empty_state_shares": {"O": 0.67, "Si": 0.14, "Hf": 0.08, "Lu": 0.09, "Pm": 0.02}, "threshold_shift_V": -0.412, "largest_force_left_eV_per_angstrom": 0.195, "dopants": {"Lu": {"effective_coordination_number": 5.51, "oxygen_bond_angstrom": 2.237, "share_of_its_oxygens_on_Si": 0.46, "share_of_its_oxygens_on_Hf": 0.61}, "Pm": {"effective_coordination_number": 5.56, "oxygen_bond_angstrom": 2.367, "share_of_its_oxygens_on_Si": 0.58, "share_of_its_oxygens_on_Hf": 0.5}}, "Si_O_Si_bridges": 39, "oxygens_on_one_Si": 18, "O_O_bonds": 0}, "structure_from_the_learned_potentials": {"cell_angstrom": [10.5, 10.5, 29.0], "elements": "O O O O Si O O Si O O O Si O O Si O O Si O O O O O O O O O O Si O Si O Si O O Si O Si O O O O Si O Si O O Si O O Si Si Si O O Si O O O O O Si Si O Si Si O Si Si Si O O O O O O O O O O Hf Hf Hf Hf Hf O Hf O O Hf Hf O O O O O O O O Hf O O O Hf Hf O Hf O O Hf Hf O Hf O O Hf O O O O O O Hf O O Hf Hf Hf O O Hf Hf Hf O Hf O O O O O O O O O O O O Lu Lu Lu O O O O Lu O O O O Lu Lu O Pm Pm", "tags": "01000010101100001000110010110110011101110110101010101000111111100011011021212121222121112212122222112212122111122221211112211211211122221111122111111111111111111111", "positions_angstrom": [[1.927, 1.31, 7.689], [3.99, 1.012, 11.388], [3.949, 4.829, 5.918], [0.362, 1.265, 5.568], [1.901, 1.433, 6.056], [4.692, 8.739, 5.434], [3.631, 4.006, 13.694], [2.369, 4.428, 6.048], [9.52, 0.978, 11.77], [0.579, 6.617, 7.492], [8.027, 2.906, 14.451], [5.988, 4.012, 17.932], [9.398, 4.539, 7.269], [5.057, 4.369, 8.118], [8.849, 8.543, 6.113], [2.846, 0.21, 5.542], [3.422, 6.978, 13.332], [0.757, 1.27, 8.805], [10.086, 7.746, 5.392], [2.122, 8.178, 5.913], [8.344, 9.345, 12.706], [5.3, 7.227, 11.704], [7.41, 8.107, 5.48], [7.438, 3.297, 8.494], [5.659, 2.644, 10.22], [5.612, 6.641, 6.727], [4.956, 7.763, 9.326], [3.2, 8.966, 11.152], [5.364, 5.053, 6.688], [5.927, 0.176, 20.046], [1.453, 1.666, 16.295], [6.166, 9.104, 7.552], [8.04, 3.655, 7.017], [1.975, 0.32, 12.686], [10.454, 5.23, 9.572], [8.728, 8.322, 9.31], [9.86, 1.13, 8.001], [2.543, 10.498, 11.248], [2.847, 1.519, 15.558], [0.26, 2.4, 9.924], [2.357, 2.89, 5.494], [8.464, 9.815, 9.953], [5.988, 6.899, 10.229], [6.804, 4.389, 6.206], [10.323, 2.435, 11.531], [1.598, 4.3, 7.503], [4.573, 4.843, 18.166], [5.981, 8.136, 6.244], [6.749, 0.551, 11.588], [1.528, 5.65, 5.293], [5.459, 1.098, 10.667], [9.491, 1.085, 6.414], [6.11, 3.888, 9.268], [8.904, 10.156, 5.962], [3.611, 9.394, 7.74], [0.962, 7.053, 5.974], [9.653, 6.281, 11.92], [10.138, 7.849, 9.913], [7.482, 7.451, 9.937], [1.602, 0.261, 9.918], [6.144, 5.271, 10.165], [8.341, 10.422, 11.456], [3.972, 8.108, 12.298], [8.875, 8.168, 7.688], [4.966, 9.235, 8.631], [0.256, 5.11, 8.007], [1.626, 6.405, 11.21], [8.472, 4.069, 13.391], [3.306, 9.262, 6.14], [0.135, 6.477, 10.651], [5.324, 0.041, 9.471], [8.444, 2.309, 6.194], [2.544, 6.589, 23.645], [2.532, 0.12, 20.025], [2.539, 1.339, 23.648], [1.396, 0.773, 17.728], [6.041, 9.029, 23.704], [7.893, 0.098, 15.186], [4.288, 1.379, 21.694], [4.484, 6.124, 15.654], [9.542, 5.218, 22.174], [4.292, 2.632, 23.278], [0.793, 7.881, 23.275], [0.963, 1.691, 19.602], [7.79, 7.882, 23.275], [4.206, 8.252, 18.826], [0.641, 6.506, 19.484], [9.602, 0.311, 19.956], [7.791, 1.382, 21.693], [0.792, 2.631, 23.276], [2.65, 9.574, 18.201], [2.542, 9.029, 23.707], [2.148, 6.257, 17.836], [0.793, 4.103, 21.887], [0.788, 1.38, 21.692], [2.542, 3.78, 23.705], [9.54, 6.586, 23.646], [7.789, 6.631, 21.691], [5.672, 3.356, 16.464], [4.292, 8.04, 15.273], [6.04, 6.588, 23.645], [9.542, 3.777, 23.699], [5.521, 9.196, 16.287], [2.544, 10.468, 22.179], [9.744, 9.961, 14.927], [6.041, 1.339, 23.648], [6.041, 5.218, 22.174], [6.019, 2.785, 19.098], [10.152, 7.962, 14.569], [7.918, 6.322, 19.559], [4.151, 6.333, 19.496], [7.791, 9.354, 21.888], [6.042, 10.468, 22.178], [9.542, 9.026, 23.699], [6.042, 3.78, 23.702], [8.05, 1.652, 19.221], [4.289, 6.629, 21.688], [9.827, 2.68, 19.028], [6.405, 7.591, 14.203], [5.488, 1.238, 14.272], [6.008, 5.726, 20.116], [4.291, 4.102, 21.888], [4.291, 7.88, 23.276], [7.651, 0.042, 18.112], [9.476, 7.65, 19.974], [7.792, 2.632, 23.276], [4.331, 1.597, 19.624], [6.837, 1.908, 15.596], [4.292, 9.352, 21.889], [2.448, 5.589, 20.156], [0.825, 7.393, 16.432], [5.935, 9.474, 18.274], [9.543, 10.467, 22.176], [0.795, 9.354, 21.889], [2.542, 5.217, 22.175], [7.791, 4.104, 21.886], [4.292, 0.378, 18.039], [9.995, 6.366, 17.606], [7.997, 2.357, 17.276], [9.607, 5.193, 20.026], [1.079, 8.422, 18.679], [9.542, 1.335, 23.648], [0.79, 6.628, 21.691], [2.586, 8.634, 16.291], [4.397, 9.21, 13.448], [7.242, 7.973, 18.612], [0.229, 1.122, 15.366], [2.967, 4.779, 16.543], [6.44, 9.769, 13.836], [5.158, 5.525, 13.682], [7.359, 4.91, 18.018], [1.515, 5.879, 15.353], [9.095, 3.456, 12.009], [10.104, 9.22, 16.676], [9.279, 9.16, 18.618], [1.25, 3.245, 16.702], [1.078, 2.883, 12.43], [7.197, 5.048, 13.138], [9.482, 4.989, 14.309], [8.51, 6.979, 13.507], [3.383, 1.82, 13.588], [2.66, 2.698, 19.493], [9.501, 4.091, 16.848], [1.428, 5.172, 13.119]]}, "structure_after_r2SCAN": {"cell_angstrom": [10.5, 10.5, 29.0], "elements": "O O O O Si O O Si O O O Si O O Si O O Si O O O O O O O O O O Si O Si O Si O O Si O Si O O O O Si O Si O O Si O O Si Si Si O O Si O O O O O Si Si O Si Si O Si Si Si O O O O O O O O O O Hf Hf Hf Hf Hf O Hf O O Hf Hf O O O O O O O O Hf O O O Hf Hf O Hf O O Hf Hf O Hf O O Hf O O O O O O Hf O O Hf Hf Hf O O Hf Hf Hf O Hf O O O O O O O O O O O O Lu Lu Lu O O O O Lu O O O O Lu Lu O Pm Pm", "tags": "01000010101100001000110010110110011101110110101010101000111111100011011021212121222121112212122222112212122111122221211112211211211122221111122111111111111111111111", "positions_angstrom": [[1.927, 1.31, 7.689], [3.907, 1.048, 11.281], [3.949, 4.829, 5.918], [0.362, 1.265, 5.568], [1.901, 1.433, 6.056], [4.692, 8.739, 5.434], [3.553, 4.165, 13.57], [2.369, 4.428, 6.048], [9.514, 1.032, 11.736], [0.579, 6.617, 7.492], [7.809, 2.932, 14.12], [5.632, 4.111, 17.486], [9.398, 4.539, 7.269], [5.057, 4.369, 8.118], [8.849, 8.543, 6.113], [2.846, 0.21, 5.542], [3.284, 6.98, 13.108], [0.757, 1.27, 8.805], [10.086, 7.746, 5.392], [2.122, 8.178, 5.913], [8.323, 9.402, 12.599], [5.234, 7.148, 11.594], [7.41, 8.107, 5.48], [7.438, 3.297, 8.494], [5.605, 2.675, 10.195], [5.612, 6.641, 6.727], [4.992, 7.741, 9.268], [3.188, 8.984, 10.926], [5.364, 5.053, 6.688], [5.465, 0.305, 19.598], [1.09, 1.965, 15.99], [6.166, 9.104, 7.552], [8.04, 3.655, 7.017], [1.939, 0.236, 12.622], [10.448, 5.254, 9.554], [8.737, 8.377, 9.302], [9.86, 1.13, 8.001], [2.516, 10.487, 11.173], [2.58, 2.251, 15.457], [0.298, 2.44, 9.88], [2.357, 2.89, 5.494], [8.456, 9.882, 9.893], [6.025, 6.886, 10.171], [6.804, 4.389, 6.206], [10.369, 2.466, 11.481], [1.598, 4.3, 7.503], [4.159, 4.806, 17.737], [5.981, 8.136, 6.244], [6.728, 0.633, 11.521], [1.528, 5.65, 5.293], [5.413, 1.126, 10.635], [9.491, 1.085, 6.414], [6.116, 3.888, 9.249], [8.904, 10.156, 5.962], [3.611, 9.394, 7.74], [0.962, 7.053, 5.974], [9.9, 6.268, 11.861], [10.162, 7.922, 9.883], [7.516, 7.501, 9.987], [1.527, 0.241, 9.887], [6.234, 5.286, 10.073], [8.297, 10.509, 11.39], [3.887, 8.056, 12.057], [8.875, 8.168, 7.688], [4.966, 9.235, 8.631], [0.256, 5.11, 8.007], [1.786, 6.494, 10.938], [8.389, 4.12, 13.192], [3.306, 9.262, 6.14], [0.252, 6.548, 10.531], [5.326, 0.047, 9.45], [8.444, 2.309, 6.194], [2.053, 6.725, 23.179], [2.083, 0.278, 19.591], [2.049, 1.476, 23.182], [1.0, 0.962, 17.322], [5.551, 9.165, 23.238], [7.807, 0.239, 14.889], [3.798, 1.515, 21.228], [4.338, 6.276, 15.441], [9.052, 5.354, 21.708], [3.801, 2.768, 22.812], [0.302, 8.017, 22.809], [0.514, 1.882, 19.173], [7.3, 8.018, 22.809], [3.775, 8.406, 18.377], [0.156, 6.654, 19.066], [9.136, 0.411, 19.484], [7.3, 1.518, 21.227], [0.301, 2.767, 22.81], [2.211, 9.733, 17.837], [2.052, 9.166, 23.241], [2.044, 6.415, 17.352], [0.303, 4.239, 21.421], [0.297, 1.517, 21.226], [2.051, 3.917, 23.239], [9.05, 6.722, 23.18], [7.298, 6.768, 21.225], [5.431, 3.521, 15.972], [3.806, 8.092, 14.998], [5.549, 6.724, 23.18], [9.051, 3.913, 23.233], [5.211, 9.228, 15.826], [2.053, 10.604, 21.713], [9.649, 10.095, 14.479], [5.551, 1.475, 23.182], [5.551, 5.354, 21.709], [5.636, 2.883, 18.651], [10.136, 8.081, 14.216], [7.392, 6.501, 19.13], [3.595, 6.407, 18.901], [7.301, 9.491, 21.422], [5.551, 10.604, 21.712], [9.052, 9.162, 23.233], [5.552, 3.916, 23.236], [7.61, 1.769, 18.862], [3.799, 6.765, 21.223], [9.352, 2.855, 18.769], [6.539, 7.517, 13.952], [5.206, 1.225, 14.105], [5.5, 5.887, 19.637], [3.801, 4.239, 21.422], [3.801, 8.016, 22.81], [7.158, 0.227, 17.625], [9.008, 7.818, 19.482], [7.301, 2.768, 22.81], [3.893, 1.749, 19.164], [6.645, 1.947, 15.292], [3.801, 9.489, 21.423], [1.934, 5.698, 19.692], [0.609, 7.475, 16.028], [5.484, 9.6, 17.85], [9.053, 10.604, 21.71], [0.305, 9.49, 21.423], [2.051, 5.354, 21.709], [7.3, 4.24, 21.421], [3.863, 0.514, 17.574], [9.752, 6.448, 17.137], [7.659, 2.55, 16.959], [9.091, 5.366, 19.552], [0.713, 8.49, 18.266], [9.051, 1.472, 23.182], [0.3, 6.765, 21.225], [2.201, 8.888, 15.886], [4.326, 9.14, 13.202], [6.82, 8.129, 18.102], [0.17, 1.26, 14.856], [2.79, 4.702, 15.986], [6.303, 9.643, 13.831], [5.23, 5.639, 13.582], [6.944, 5.086, 17.595], [1.437, 6.032, 14.904], [9.195, 3.537, 11.901], [9.863, 9.362, 16.258], [8.817, 9.307, 18.082], [0.659, 3.451, 16.484], [1.17, 2.885, 12.345], [7.177, 5.1, 12.767], [9.262, 5.047, 14.233], [8.536, 7.008, 13.278], [3.198, 1.963, 13.456], [2.232, 2.843, 19.082], [9.066, 4.295, 16.596], [1.529, 5.225, 12.815]]}, "notes_on_the_results": {"known_limit": "Where our DFT code holds a lanthanide's 4f shell in the core, it uses pslibrary's PAW files with an added f projector. That projector was set by agreement with VASP, so a repeat in VASP isn't wholly independent. "}, "run_times": ["melt and quench of 2 cells with the learned potential PET-MAD, 64 runs (164 atoms): 2,552 to 5,030 s each on 4 vCPUs (AMD EPYC, Intel Xeon).", "r²SCAN relaxation in our DFT code, 128 runs (164 atoms): 147 to 1,136 s each on 16 vCPUs (AMD EPYC, Intel Xeon).", "HSE06 single point in our DFT code, 4 runs (164 atoms): 464 to 1,301 s each on 16 vCPUs (AMD EPYC, Intel Xeon)."]}